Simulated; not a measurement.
{"material": "CoAl(110) on TaN-ended Ta₂N(−12−11) (ε-Fe₂N structure)", "family": "metal films on conducting carbides and nitrides", "design": {"metal": "CoAl(110)", "substrate": "Ta2N(-12-11):TaN"}, "interface": "CoAl(110) on TaN-ended Ta₂N(−12−11) (ε-Fe₂N structure)", "metal_structure": "caesium chloride", "model": "A clean film on a clean face, at 0 K. It is strained to a common cell with at least six of its atoms to a layer, and never to a smaller one or a multiple of that, even where the two lattices match, so it usually meets the face at many different sites. The work of adhesion is the work to part them, or twice the metal's surface energy if that is less. The contact angle follows from it by the Young–Dupré equation.", "method": "r²SCAN+rVV10 with PAW at 450 eV, in the DFT code. The learned potential PET-MAD searched for the face's reconstruction and the film's placing, and DFT relaxed the lowest that it found, with the ceramic's lower half held and the film's outer layers rigid. There is no dipole correction. Each material's crystal and surface energy, and an insulator's band edges, were calculated once beforehand, and aren't among this design's timed runs.", "check_against_measurements": {"summary": "The work of adhesion was compared with published wetting, mostly read at second hand (Samsonov 1980, Xiao 1996, Nicholas 1998, Frage 2002, and others). Nearly all is of liquid drops, whose works were divided by 0.78, the median ratio of the liquids' measured tensions to the calculated surface energies. Only six pairs on these crystals were scored, too few for a verdict. Changes between Ag, Cu, Co and Ni on TiN were 0.89 J/m² off, against 1.68 for predicting none. The one change of substrate was 2.7 J/m² off, against a single doubtful angle for Co on ZrN, so the least change is supported only for a change of metal. On TiN and TiC, Ag, Cu, Co and Sn came out 0.5 to 1.2 J/m² too high. Pairs that reacted in the laboratory or were disputed were left out, though some are allowed here, such as Co on TiC. The angle was not scored, and the height is unchecked. Those six are all on the rock salt structure. Two that were found later, Cu on Mo₂C and Ag on Ti₂SnC, were missed by 0.1 and 0.2 J/m². The second was calculated to wet fully, so its value is just twice silver's surface energy. The other structures are unchecked, as are films of Sb, Bi and compounds.", "properties": {"work of adhesion": {"bar": "missed, with an error in a change of 1.30 J/m² where at most 0.45 was allowed, on 4 independent changes where 8 were needed", "least_change_taken_as_resolved": "1.5 J/m²"}}}, "warnings": ["This face's ending names its highest atoms, or an ionic crystal's highest cation, which needn't make up its whole outer plane.", "To fit the cell, the film is strained by over 7% in one direction, far more than a thick film would hold. The work to part is that strained film's, while the metal's surface energy, which sets the contact angle and caps the work of adhesion, is the unstrained one.", "The film is perfectly ordered, and none of its elements is let gather at a face. Its contact angle is only formal."], "work_of_adhesion_J_per_m2": 3.99, "work_to_part_J_per_m2": 3.99, "work_to_part_before_sides_relax_J_per_m2": 4.93, "work_to_part_by_PET_MAD_J_per_m2": 3.59, "given_back_as_sides_relax_J_per_m2": {"film": 0.36, "ceramic": 0.59}, "contact_angle_degrees": 61, "metal_surface_energy_J_per_m2": 2.67, "ceramic_surface_energy_mean_of_both_faces_J_per_m2": 2.78, "first_layer_above_highest_ceramic_atom_angstrom": 2.15, "first_layer_to_nearest_ceramic_atom": {"Al–Ta": {"least_angstrom": 2.62, "mean_angstrom": 2.77, "film_atoms": 9, "film_atoms_near_the_least": 9, "near_means_within_angstrom": 0.35}, "Al–N": {"least_angstrom": 2.68, "mean_angstrom": 3.31, "film_atoms": 9, "film_atoms_near_the_least": 3, "near_means_within_angstrom": 0.35}, "Co–Ta": {"least_angstrom": 2.38, "mean_angstrom": 2.6, "film_atoms": 9, "film_atoms_near_the_least": 7, "near_means_within_angstrom": 0.35}, "Co–N": {"least_angstrom": 2.69, "mean_angstrom": 3.22, "film_atoms": 9, "film_atoms_near_the_least": 3, "near_means_within_angstrom": 0.35}}, "in_the_top_angstrom_of_a_cell_of_the_bare_face": "2 N and 6 Ta", "area_angstrom2": 102.1, "film_principal_strains": [0.0816, -0.0658], "angle_as_laid_between_film_shortest_in_plane_bond_and_face_shortest_repeat_degrees": 0.0, "k_mesh": [3, 2, 1], "crystals": ["Ta₂N is indexed in P-31m, with a = 5.279 Å, c = 4.921 Å, as DFT relaxed it. It started from the Materials Project's entry mp-1079438, which PET-MAD relaxed first.", "CoAl is indexed in Pm-3m, with a = 2.818 Å, as DFT relaxed it. It started from the Materials Project's entry mp-284, which PET-MAD relaxed first."], "structure_relaxed_by_PET_MAD": {"cell_angstrom": [[5.792, 7.075, 0.0], [-8.641, 7.075, 0.0], [0.0, 0.0, 27.393]], "elements": ["Ta", "Ta", "Ta", "Ta", "Ta", "Ta", "N", "N", "N", "N", "Ta", "Ta", "Ta", "Ta", "Ta", "Ta", "N", "N", "Ta", "Ta", "Ta", "Ta", "Ta", "Ta", "N", "N", "N", "N", "Ta", "Ta", "Ta", "Ta", "Ta", "Ta", "N", "N", "Ta", "Ta", "Ta", "Ta", "Ta", "Ta", "N", "N", "N", "N", "Ta", "Ta", "Ta", "Ta", "Ta", "Ta", "N", "N", "Ta", "Ta", "Ta", "Ta", "Ta", "Ta", "N", "N", "N", "N", "Ta", "Ta", "Ta", "Ta", "Ta", "Ta", "N", "N", "Al", "Al", "Al", "Al", "Al", "Al", "Al", "Al", "Al", "Co", "Co", "Co", "Co", "Co", "Co", "Co", "Co", "Co", "Al", "Al", "Al", "Al", "Al", "Al", "Al", "Al", "Al", "Co", "Co", "Co", "Co", "Co", "Co", "Co", "Co", "Co", "Al", "Al", "Al", "Al", "Al", "Al", "Al", "Al", "Al", "Co", "Co", "Co", "Co", "Co", "Co", "Co", "Co", "Co", "Al", "Al", "Al", "Al", "Al", "Al", "Al", "Al", "Al", "Co", "Co", "Co", "Co", "Co", "Co", "Co", "Co", "Co"], "positions_angstrom": [[-6.77, 5.572, 13.648], [0.5, 5.522, 13.581], [-1.371, 3.25, 13.622], [-2.852, 10.262, 13.658], [2.37, 7.859, 13.685], [-4.822, 7.836, 13.558], [-1.606, 5.28, 13.285], [-3.079, 12.318, 13.353], [0.319, 7.569, 13.286], [-6.892, 7.642, 13.327], [0.027, 9.659, 13.421], [1.515, 2.678, 13.388], [-3.76, 5.122, 13.503], [3.416, 5.107, 13.362], [-0.38, 0.302, 13.422], [-1.812, 7.38, 13.327], [-1.87, 1.561, 12.401], [-3.288, 8.64, 12.346], [-3.391, 2.788, 11.385], [-4.81, 9.853, 11.336], [-1.475, 5.11, 11.229], [-2.901, 12.197, 11.264], [0.493, 7.514, 11.23], [-6.743, 7.511, 11.247], [0.266, 9.647, 11.209], [1.686, 2.566, 11.177], [-3.615, 4.913, 11.23], [3.607, 4.924, 11.2], [-3.778, 7.044, 10.979], [3.428, 7.077, 10.994], [-1.863, 9.387, 10.966], [-0.454, 2.309, 10.971], [-5.718, 4.682, 11.024], [1.499, 4.675, 10.975], [-7.196, 5.886, 9.952], [0.022, 5.893, 9.94], [-0.046, 0.038, 8.975], [-1.471, 7.113, 8.975], [0.46, 9.472, 8.974], [1.884, 2.397, 8.974], [-3.403, 4.754, 8.974], [3.814, 4.754, 8.974], [-3.608, 6.893, 8.788], [3.608, 6.893, 8.788], [-1.678, 9.251, 8.788], [-0.253, 2.177, 8.788], [-1.838, 11.378, 8.619], [-0.414, 4.303, 8.619], [-5.725, 6.631, 8.619], [1.492, 6.631, 8.619], [-2.381, 1.95, 8.574], [-3.805, 9.024, 8.574], [1.892, 10.266, 7.622], [-5.324, 10.266, 7.622], [-5.412, 4.431, 6.736], [1.805, 4.431, 6.736], [-3.42, 6.739, 6.606], [3.796, 6.739, 6.606], [-1.487, 9.098, 6.606], [-0.062, 2.023, 6.606], [-1.685, 11.241, 6.297], [-0.261, 4.166, 6.297], [-5.561, 6.509, 6.298], [1.656, 6.509, 6.298], [1.37, 8.58, 6.499], [-5.846, 8.58, 6.499], [-2.348, 4.039, 6.504], [-3.772, 11.113, 6.504], [-7.742, 6.339, 6.347], [-0.525, 6.339, 6.347], [5.266, 7.505, 5.5], [-1.951, 7.505, 5.5], [-0.066, 15.336, 16.002], [-1.557, 11.296, 15.956], [-6.078, 21.542, 15.831], [-2.644, 16.034, 15.818], [-4.066, 12.14, 15.914], [-5.218, 16.793, 15.99], [-6.652, 12.979, 15.88], [-7.642, 17.732, 15.815], [-3.487, 20.778, 15.971], [-0.398, 17.73, 15.535], [-2.072, 13.692, 15.982], [2.043, 16.811, 15.827], [-2.98, 18.404, 15.805], [-4.647, 14.469, 15.726], [-5.542, 19.168, 15.852], [-7.267, 15.347, 15.942], [0.527, 13.027, 15.767], [-9.829, 16.015, 15.754], [0.792, 17.239, 17.863], [-0.77, 13.3, 17.901], [-2.436, 9.354, 17.856], [-1.717, 18.019, 17.821], [-3.388, 14.076, 17.896], [-4.281, 18.792, 17.884], [-5.931, 14.876, 17.882], [-6.862, 19.596, 17.851], [-8.545, 15.65, 17.904], [-1.322, 15.654, 17.93], [-2.886, 11.713, 17.93], [1.289, 14.874, 17.923], [-3.835, 16.433, 17.915], [-5.436, 12.525, 17.91], [-6.43, 17.236, 17.931], [-2.199, 20.375, 17.924], [-8.942, 18.013, 17.909], [-4.81, 21.146, 17.913], [0.003, 15.257, 19.901], [-1.611, 11.327, 19.901], [-6.074, 21.546, 19.901], [-2.561, 16.043, 19.901], [-4.175, 12.113, 19.901], [-5.124, 16.829, 19.901], [-6.739, 12.899, 19.901], [-7.688, 17.616, 19.901], [-3.51, 20.76, 19.901], [-0.472, 17.616, 19.901], [-2.086, 13.685, 19.901], [2.092, 16.83, 19.901], [-3.036, 18.402, 19.901], [-4.65, 14.471, 19.901], [-5.599, 19.188, 19.901], [-7.214, 15.257, 19.901], [0.478, 12.899, 19.901], [-9.777, 16.043, 19.901], [0.81, 17.222, 21.893], [-0.804, 13.292, 21.893], [-2.418, 9.362, 21.893], [-1.754, 18.009, 21.893], [-3.368, 14.078, 21.893], [-4.317, 18.795, 21.893], [-5.932, 14.864, 21.893], [-6.881, 19.581, 21.893], [-8.495, 15.65, 21.893], [-1.279, 15.65, 21.893], [-2.893, 11.72, 21.893], [1.285, 14.864, 21.893], [-3.843, 16.436, 21.893], [-5.457, 12.506, 21.893], [-6.406, 17.222, 21.893], [-2.228, 20.367, 21.893], [-8.97, 18.009, 21.893], [-4.792, 21.153, 21.893]]}, "structure_relaxed_by_DFT": {"cell_angstrom": [[5.792, 7.075, 0.0], [-8.641, 7.075, 0.0], [0.0, 0.0, 27.393]], "elements": ["Ta", "Ta", "Ta", "Ta", "Ta", "Ta", "N", "N", "N", "N", "Ta", "Ta", "Ta", "Ta", "Ta", "Ta", "N", "N", "Ta", "Ta", "Ta", "Ta", "Ta", "Ta", "N", "N", "N", "N", "Ta", "Ta", "Ta", "Ta", "Ta", "Ta", "N", "N", "Ta", "Ta", "Ta", "Ta", "Ta", "Ta", "N", "N", "N", "N", "Ta", "Ta", "Ta", "Ta", "Ta", "Ta", "N", "N", "Ta", "Ta", "Ta", "Ta", "Ta", "Ta", "N", "N", "N", "N", "Ta", "Ta", "Ta", "Ta", "Ta", "Ta", "N", "N", "Al", "Al", "Al", "Al", "Al", "Al", "Al", "Al", "Al", "Co", "Co", "Co", "Co", "Co", "Co", "Co", "Co", "Co", "Al", "Al", "Al", "Al", "Al", "Al", "Al", "Al", "Al", "Co", "Co", "Co", "Co", "Co", "Co", "Co", "Co", "Co", "Al", "Al", "Al", "Al", "Al", "Al", "Al", "Al", "Al", "Co", "Co", "Co", "Co", "Co", "Co", "Co", "Co", "Co", "Al", "Al", "Al", "Al", "Al", "Al", "Al", "Al", "Al", "Co", "Co", "Co", "Co", "Co", "Co", "Co", "Co", "Co"], "positions_angstrom": [[-6.748, 5.556, 13.582], [0.493, 5.462, 13.533], [-1.395, 3.219, 13.612], [-2.819, 10.23, 13.644], [2.371, 7.795, 13.653], [-4.82, 7.834, 13.552], [-1.637, 5.259, 13.297], [-3.083, 12.303, 13.361], [0.317, 7.55, 13.294], [-6.903, 7.637, 13.332], [0.062, 9.637, 13.375], [1.497, 2.663, 13.331], [-3.782, 5.124, 13.423], [3.431, 5.078, 13.31], [-0.368, 0.297, 13.399], [-1.802, 7.361, 13.287], [-1.876, 1.55, 12.37], [-3.287, 8.625, 12.326], [-3.396, 2.774, 11.346], [-4.807, 9.851, 11.298], [-1.472, 5.106, 11.233], [-2.897, 12.196, 11.258], [0.487, 7.492, 11.23], [-6.741, 7.5, 11.24], [0.27, 9.649, 11.179], [1.69, 2.572, 11.153], [-3.626, 4.899, 11.198], [3.603, 4.912, 11.169], [-3.814, 7.05, 10.957], [3.406, 7.073, 10.976], [-1.87, 9.418, 10.956], [-0.46, 2.34, 10.961], [-5.725, 4.684, 10.981], [1.491, 4.678, 10.929], [-7.198, 5.884, 9.947], [0.014, 5.888, 9.932], [-0.046, 0.038, 8.975], [-1.471, 7.113, 8.975], [0.46, 9.472, 8.974], [1.884, 2.397, 8.974], [-3.403, 4.754, 8.974], [3.814, 4.754, 8.974], [-3.608, 6.893, 8.788], [3.608, 6.893, 8.788], [-1.678, 9.251, 8.788], [-0.253, 2.177, 8.788], [-1.838, 11.378, 8.619], [-0.414, 4.303, 8.619], [-5.725, 6.631, 8.619], [1.492, 6.631, 8.619], [-2.381, 1.95, 8.574], [-3.805, 9.024, 8.574], [1.892, 10.266, 7.622], [-5.324, 10.266, 7.622], [-5.412, 4.431, 6.736], [1.805, 4.431, 6.736], [-3.42, 6.739, 6.606], [3.796, 6.739, 6.606], [-1.487, 9.098, 6.606], [-0.062, 2.023, 6.606], [-1.685, 11.241, 6.297], [-0.261, 4.166, 6.297], [-5.561, 6.509, 6.298], [1.656, 6.509, 6.298], [1.37, 8.58, 6.499], [-5.846, 8.58, 6.499], [-2.348, 4.039, 6.504], [-3.772, 11.113, 6.504], [-7.742, 6.339, 6.347], [-0.525, 6.339, 6.347], [5.266, 7.505, 5.5], [-1.951, 7.505, 5.5], [-0.042, 15.374, 15.974], [-1.541, 11.333, 15.909], [-6.05, 21.584, 15.776], [-2.63, 16.057, 15.77], [-4.033, 12.196, 15.865], [-5.198, 16.82, 15.986], [-6.641, 13.008, 15.823], [-7.619, 17.766, 15.745], [-3.456, 20.819, 15.905], [-0.368, 17.772, 15.434], [-2.038, 13.718, 15.908], [2.064, 16.874, 15.798], [-2.946, 18.442, 15.786], [-4.633, 14.515, 15.672], [-5.498, 19.202, 15.78], [-7.228, 15.373, 15.884], [0.55, 13.062, 15.73], [-9.809, 16.052, 15.721], [0.812, 17.266, 17.825], [-0.753, 13.329, 17.845], [-2.412, 9.376, 17.811], [-1.696, 18.046, 17.777], [-3.357, 14.096, 17.835], [-4.268, 18.82, 17.831], [-5.91, 14.909, 17.837], [-6.837, 19.628, 17.792], [-8.516, 15.681, 17.843], [-1.305, 15.688, 17.884], [-2.876, 11.722, 17.873], [1.312, 14.905, 17.865], [-3.808, 16.455, 17.864], [-5.423, 12.55, 17.844], [-6.415, 17.276, 17.886], [-2.18, 20.4, 17.859], [-8.924, 18.038, 17.842], [-4.783, 21.177, 17.85], [0.02, 15.277, 19.85], [-1.594, 11.347, 19.85], [-6.058, 21.566, 19.85], [-2.544, 16.063, 19.85], [-4.158, 12.133, 19.85], [-5.108, 16.849, 19.85], [-6.722, 12.919, 19.85], [-7.672, 17.635, 19.85], [-3.494, 20.78, 19.85], [-0.455, 17.635, 19.85], [-2.069, 13.705, 19.85], [2.109, 16.849, 19.85], [-3.019, 18.421, 19.85], [-4.633, 14.491, 19.85], [-5.583, 19.208, 19.85], [-7.197, 15.277, 19.85], [0.494, 12.919, 19.85], [-9.761, 16.063, 19.85], [0.827, 17.242, 21.843], [-0.787, 13.312, 21.843], [-2.402, 9.382, 21.843], [-1.737, 18.028, 21.843], [-3.351, 14.098, 21.843], [-4.301, 18.814, 21.843], [-5.915, 14.884, 21.843], [-6.865, 19.6, 21.843], [-8.479, 15.67, 21.843], [-1.262, 15.67, 21.843], [-2.876, 11.74, 21.843], [1.302, 14.884, 21.843], [-3.826, 16.456, 21.843], [-5.44, 12.526, 21.843], [-6.39, 17.242, 21.843], [-2.212, 20.387, 21.843], [-8.954, 18.028, 21.843], [-4.776, 21.173, 21.843]]}, "run_times": ["search of a film's placings with PET-MAD (144 atoms): 79 s on 16 vCPUs (AMD EPYC).", "r²SCAN+rVV10 relaxation of a slab, 5 runs (72 to 144 atoms): 45 to 627 s each on 16 vCPUs (AMD EPYC)."]}